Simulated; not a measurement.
{"formula": "TiNiSi", "space_group": "Pnma", "property": "Seebeck coefficient against doping and temperature", "of": {"carriers": "electrons"}, "method": {"name": "Boltzmann equation at a constant relaxation time, on HSE06's bands with spin–orbit coupling, as our own script fitted them to its levels and r²SCAN's", "program": "The DFT code and BoltzTraP2 26.3.1", "known_error": "In our tests on five undoped semimetals at 300 K, it had the wrong sign in two, and missed the measured coefficients by 8 to 79 μV/K, while it gave another, Fe₂VAl, a false gap of about 1 eV. In later tests with the DFT code on ScAs and WSi₂, whose bands overlap by over 1 eV, it had the right signs, and missed their small coefficients by up to 7 μV/K. Our only test on a doped crystal whose bands overlap by over 0.1 eV in r²SCAN was Cu₃SbSe₄, which is really a semiconductor, and there it missed measured coefficients by up to 370 μV/K."}, "notes": ["BoltzTraP2 interpolated the bands from 694 k-points that symmetry leaves distinct, and misses further points near the edges by about 4 meV.", "Each mass is that of one parabolic band with as many electrons and the same conductivity or Seebeck coefficient. Those are of the electrons alone, and count the undoped crystal's own among them.", "The values without an axis are for grains of all orientations side by side.", "While one sign of carrier conducts, the coefficient depends on how the relaxation time changes with energy, and not on its length. The second set of values has scattering in proportion to the density of states, which in doped crystals missed measurements by more, nearly always falling short, and sometimes had the wrong sign. Among undoped semimetals it had the measured sign in CoSi, NbP, NbAs, TaAs and ScAs, but on r²SCAN's bands not in Fe₂VAl.", "Doping only moves the Fermi level in the static crystal's bands, which is crude at 10²¹ per cm³. Phonon drag and polarons are left out, and whether the crystal can be so doped or so heated isn't calculated."], "caution": "Some of these results are doubtful; see the notes after them.", "values": {"net_doping_per_cm3": [1e+18, 1e+19, 1e+20, 1e+21], "seebeck_coefficient_microvolt_per_K": {"300 K": [-18, -19, -27, -23], "600 K": [-17, -18, -27, -49], "900 K": [-17, -17, -24, -62]}, "seebeck_coefficient_with_scattering_by_density_of_states_microvolt_per_K": {"300 K": [-20, -20, -21, 10], "600 K": [-32, -31, -28, 9], "900 K": [-31, -31, -28, 2]}, "seebeck_coefficient_by_axis_microvolt_per_K": {"a": {"300 K": [13, 12, 5, -39], "600 K": [19, 18, 10, -64], "900 K": [5, 5, -3, -70]}, "b": {"300 K": [-18, -19, -26, -17], "600 K": [-21, -22, -29, -37], "900 K": [-14, -15, -21, -45]}, "c": {"300 K": [-53, -54, -60, -24], "600 K": [-41, -43, -54, -57], "900 K": [-38, -39, -47, -81]}}, "conductivity_over_relaxation_time_1e18_per_ohm_m_s": {"300 K": [21, 22, 23, 45], "600 K": [26, 26, 27, 44], "900 K": [32, 32, 33, 43]}, "conductivity_over_relaxation_time_by_axis_1e18_per_ohm_m_s": {"a": {"300 K": [17, 17, 17, 24], "600 K": [19, 19, 19, 25], "900 K": [23, 23, 23, 27]}, "b": {"300 K": [33, 33, 35, 65], "600 K": [38, 39, 40, 62], "900 K": [46, 46, 46, 59]}, "c": {"300 K": [14, 15, 18, 46], "600 K": [21, 21, 22, 44], "900 K": [28, 28, 29, 42]}}, "undoped_seebeck_coefficient_microvolt_per_K": {"300 K": -18, "600 K": -16, "900 K": -16}, "undoped_seebeck_coefficient_with_scattering_by_density_of_states_microvolt_per_K": {"300 K": -20, "600 K": -32, "900 K": -31}, "undoped_seebeck_coefficient_by_axis_microvolt_per_K": {"a": {"300 K": 13, "600 K": 19, "900 K": 5}, "b": {"300 K": -18, "600 K": -21, "900 K": -14}, "c": {"300 K": -53, "600 K": -41, "900 K": -38}}, "undoped_conductivity_over_relaxation_time_1e18_per_ohm_m_s": {"300 K": 21, "600 K": 26, "900 K": 32}, "undoped_conductivity_over_relaxation_time_by_axis_1e18_per_ohm_m_s": {"a": {"300 K": 17, "600 K": 19, "900 K": 23}, "b": {"300 K": 33, "600 K": 38, "900 K": 46}, "c": {"300 K": 14, "600 K": 21, "900 K": 28}}, "undoped_carriers_of_each_sign_per_cm3": {"300 K": 1.5e+20, "600 K": 2.3e+20, "900 K": 4e+20}, "fermi_level_above_the_conduction_band_bottom_eV": {"300 K": [0.13, 0.14, 0.16, 0.33], "600 K": [0.14, 0.14, 0.16, 0.31], "900 K": [0.15, 0.15, 0.17, 0.28]}, "conductivity_mass_in_electron_masses": {"300 K": [0.32, 0.33, 0.35, 0.63], "600 K": [0.41, 0.41, 0.43, 0.68], "900 K": [0.57, 0.57, 0.59, 0.8]}, "seebeck_mass_in_electron_masses": {"300 K": [0.73, 0.74, 0.82, 0.83], "600 K": [0.83, 0.83, 0.85, 1.0], "900 K": [0.99, 0.99, 1.0, 1.2]}, "highest_power_factor_over_relaxation_time_1e10_W_per_m_K2_s": {"300 K": 2.9, "600 K": 10, "900 K": 16}, "doping_at_that_power_factor_per_cm3": {"300 K": 3e+20, "600 K": 1e+21, "900 K": 1e+21}, "seebeck_coefficient_at_that_power_factor_microvolt_per_K": {"300 K": -31, "600 K": -49, "900 K": -62}, "overlap_of_these_bands_eV": 0.29}, "structure": {"cell": {"a": 6.128, "b": 3.642, "c": 6.967}, "sites": [["Ti", "4c", 0.0218, 0.25, 0.1814], ["Ni", "4c", 0.1401, 0.25, 0.5603], ["Si", "4c", 0.2667, 0.25, 0.8787]], "relaxed_in": "r²SCAN", "starting_structure": "a measured one from the Crystallography Open Database"}, "ground_state": {"method": "r²SCAN", "program": "dft", "energy_above_hull_meV_per_atom": 0, "magnetic_order": "none"}, "notes_on_the_results": {"notes": ["The bands are r²SCAN's, corrected by a fit to HSE06's own levels at 54 k-points. Near the edges the fit misses a point that is left out of it by about 15 meV, on average.", "The bands have an overlap of 0.29 eV, against an overlap of 0.23 eV in r²SCAN with spin–orbit coupling. A narrow gap or an overlap can change much with the method, and these results with it.", "Within 0.3 eV of their bottom, the conduction bands have minima at the zone-boundary point k = (0.5, 0, 0.5) (one valley, shared by 2 bands). Here k is in the reciprocal axes of the conventional cell. Valleys with a barrier of under 15 meV between them count as one.", "If the real crystal has a gap, even HSE06 may leave it too narrow or closed, since the structure was relaxed without one, which can move the bonds that set it.", "The undoped crystal's own electrons and holes change the coefficient by 10 μV/K or more up to 10²⁰ per cm³ at 300 K, up to 10²¹ at 600 K and up to 10²¹ at 900 K, and the second set's often at heavier doping and lower temperature too. Those values hang on the overlap, and on giving electrons and holes the same relaxation time.", "The undoped values hang on the overlap, and the coefficient above all on the assumption that electrons and holes have the same relaxation time.", "The highest power factor is sought among the dopings of 10¹⁷ to 10²¹ per cm³ that give the coefficient the carriers' own sign, and leave the Fermi level within 0.5 eV of the overlap. At 600 and 900 K it is still rising at one of those limits. At 300, 600 and 900 K its coefficient is under 100 μV/K in size, so the carriers' own conduction of heat would leave a poor thermoelectric.", "The remaining notes are on the crystal's structure and ground state.", "Learned potentials relaxed some other structures of this formula and put them higher, and DFT didn't calculate them, so one may still be lower."]}, "run_times": {"this_property": ["r²SCAN+SOC single point with band energies, 14 runs (12 atoms, 320 k-points): from 25 s (bands at 18 k-points) to 41 s (bands at 85 k-points) on 16 vCPUs (AMD EPYC), summing to 7.4 min.", "Gaussian-process model of a hybrid's correction to the bands, 4 runs: 4 s each on 4 vCPUs (Intel Xeon), summing to 16 s.", "HSE06+SOC single point with band energies, 4 runs (12 atoms, 45 k-points, light settings): from 7.9 min (bands at 9 k-points) to 12 min (bands at 12 k-points) on 16 vCPUs (AMD EPYC), summing to 41 min.", "BoltzTraP2, band interpolation and Boltzmann transport (12 atoms, 14 bands, 694 irreducible k-points): 26 s on 4 vCPUs (Intel Xeon).", "BoltzTraP2, band interpolation and search for valleys (12 atoms, 14 bands, 694 irreducible k-points): 21 s on 4 vCPUs (Intel Xeon).", "Together these used 13 vCPU-hours."]}}